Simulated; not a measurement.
{"formula": "Bi2W2O9", "space_group": "Pbcn", "property": "relaxed structure and formation energy", "method": {"name": "r²SCAN", "program": "dft", "known_error": "On oxides and halides in our tests, it missed measured formation enthalpies by 0.07 eV per atom and volumes by 1% on average. Its competing phases and elements may have used one too. Put on one zero, their energies agreed within 0.13 meV per atom in nine of ten, but about one magnetic run in fifty ended in another state."}, "notes": ["A learned potential took the relaxation's first steps, and DFT finished it. No distortion of lower symmetry was looked for, except any that an order of spins or orbitals brings, so the crystal may be unstable against one.", "The values with spin–orbit coupling rest on a further run, with no atom moved. All the others leave it out. In our tests on four compounds of Pb, formation energies lay 0.12 eV per atom below measured enthalpies on average without the coupling, and 0.03 below with it.", "The hull is built from a list of measured and predicted phases of these elements, in the same method. Most of those were relaxed by a learned potential and then loosely by DFT, which in a few left the potential's cell as it was.", "In our tests the cohesive energies of 22 transition metals missed by 0.4 eV per atom on average, and a compound carries its elements' errors in proportion.", "Without spin–orbit coupling, which lowers free atoms of Tl, Pb, Bi and Po, the cohesive energy is too high.", "A label such as O1 counts that element's sites, in the structure's order.", "The formation energy is relative to rhombohedral Bi, bcc W and O₂ molecules."], "structure": {"cell": {"a": 23.837, "b": 5.437, "c": 5.458}, "sites": [["Bi", "8d", 0.1963, 0.2282, 0.134], ["W", "8d", 0.0764, 0.2543, 0.6666], ["O", "4c", 0, 0.6911, 0.25], ["O", "8d", 0.0655, 0.0423, 0.4256], ["O", "8d", 0.0879, 0.4695, 0.9937], ["O", "8d", 0.1514, 0.1809, 0.7269], ["O", "8d", 0.2498, 0.0121, 0.414]], "relaxed_in": "r²SCAN", "before_relaxation": {"source": "a measured one from the Crystallography Open Database", "space_group": "Pbcn", "cell": {"a": 23.705, "b": 5.415, "c": 5.434}, "sites": [["Bi", "8d", 0.1959, 0.2303, 0.146], ["W", "8d", 0.0768, 0.2557, 0.6646], ["O", "4c", 0, 0.6925, 0.25], ["O", "8d", 0.0667, 0.0469, 0.422], ["O", "8d", 0.088, 0.464, 0.9979], ["O", "8d", 0.1523, 0.1869, 0.7221], ["O", "8d", 0.2499, 0.01, 0.4219]]}}, "values": {"formation_energy_eV_per_atom": -1.993, "energy_above_hull_meV_per_atom": 0, "cohesive_energy_eV_per_atom": 5.54, "band_gap_eV": 2.82, "gap_is_direct": false, "least_direct_gap_eV": 2.87, "density_g_per_cm3": 8.73, "volume_Å3_per_atom": 13.6, "magnetic_order": "none", "formation_energy_with_spin_orbit_eV_per_atom": -1.91, "band_gap_with_spin_orbit_eV": 2.73, "least_direct_gap_with_spin_orbit_eV": 2.8, "dimensions_of_bonding": 3, "is_polar": false, "nearest_neighbours_Å": {"W–O": 1.77, "Bi–O": 2.18}, "neighbours": {"Bi": "7 O (6 at 2.18 to 2.52 and 1 at 3.00 Å) [2 more O at 3.42 Å]", "W": "6 O (4 at 1.77 to 1.90 and 2 at 2.15 to 2.16 Å) [WO₆ octahedron, uneven bonds, angles 81 to 100°]", "O1": "2 W at 1.90 Å (162° apart)", "O2": "2 W at 1.77 and 2.16 Å (163° apart)", "O3": "2 W at 1.79 and 2.15 Å (151° apart) and 1 Bi at 3.00 Å", "O4": "1 W at 1.86 Å and 2 Bi at 2.48 and 2.52 Å", "O5": "4 Bi at 2.18 to 2.52 Å"}, "shortest_distances_of_other_pairs_Å": {"Bi–Bi": 3.69, "W–W": 3.75, "Bi–W": 3.83}, "lowest_mixture_of_other_formulas": [{"formula": "Bi2WO6", "space_group": "Pca2_1", "share_of_atoms": 0.692, "formation_energy_eV_per_atom": -1.844, "structure_is_from": "the Materials Project"}, {"formula": "WO3", "space_group": "Pbcn", "share_of_atoms": 0.308, "formation_energy_eV_per_atom": -2.313, "structure_is_from": "the Materials Project"}], "energy_above_that_mixture_meV_per_atom": -4}, "measured": ["Measured at 298 K: a = 23.705 Å, b = 5.415 Å and c = 5.434 Å (Tian et al., CrystEngComm, 2018; COD 7230340). The relaxed volume is 1.4% larger. In the measured cell, the relaxed fractional coordinates put every atom within 0.07 Å of its measured place.", "Measured on Bi2W2O9 (aurivillius-like): band gap 3.0 eV.", "Measured: volume 13.41 Å³/atom (298 K, diffraction)."], "notes_on_the_results": {"notes": ["Through its 7 O, Bi shares edges with 6 Bi and 1 W, and corners with 2 Bi and 2 W. Through its 6 O, W shares an edge with 1 Bi, and corners with 2 Bi and 5 W (W–O–W 151 to 163°).", "No other structure of this formula was found to lie lower.", "The relaxed crystal is itself among the listed phases, one from the Materials Project, and the Materials Project or the COD lists a sample in its space group.", "No moments survive from a start with parallel spins.", "The band gap is indirect, from a point near k = (0, 0, 0.2) to a point near k = (0, 0.13, 0). At their nearest, the two edges' k-points lie 0.28 Å⁻¹ apart. The least direct gap lies at a point near k = (0, 0.08, 0). Here k is in the reciprocal axes of the conventional cell.", "Without spin–orbit coupling, a wide gap in r²SCAN of an oxide of Bi is typically within about 10% of the measured edge of absorption."]}, "run_times": {"relaxation_and_ground_state": ["The learned potential PET-MAD, first guess at the structure, which DFT may not use (52 atoms): 16 s on 4 vCPUs (AMD EPYC).", "r²SCAN single point, 2 runs (52 atoms): 15 s (50 k-points) and 20 s (18 k-points, spin-polarised) on 16 vCPUs (AMD EPYC).", "r²SCAN single point (52 atoms, 12 k-points): 17 s on 4 vCPUs (AMD EPYC).", "r²SCAN relaxation (52 atoms, 18 k-points, 8 steps): 34 s on 16 vCPUs (AMD EPYC).", "r²SCAN single point with band energies, 3 runs (52 atoms, 18 k-points): from 12 s (bands at 7 k-points) to 34 s (bands at 42 k-points) on 16 vCPUs, summing to 70 s.", "r²SCAN+SOC single point with band energies (52 atoms, 12 k-points, bands at 15 k-points): 78 s on 16 vCPUs (Intel Xeon).", "Together these used 60 vCPU-minutes."]}}